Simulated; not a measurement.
{"formula": "Fe2AlB2", "space_group": "Cmmm", "property": "electric field gradients and quadrupole couplings", "method": {"name": "r²SCAN", "program": "dft", "known_error": "In our tests on 74 crystals, none a known magnet or with a U, 83 quadrupole couplings lay typically 10% from the measured ones, but small ones can be far off, and in four salts with nearly degenerate d orbitals Fe's Mössbauer splittings were mostly 1.6 to 3 times too large."}, "notes": ["The gradients are for atoms at rest. Vzz is the tensor's principal value of largest size. A coupling is the size of eQVzz/h, for the isotope's tabulated quadrupole moment Q (Stone, IAEA, INDC(NDS)-0833, 2021).", "The gradients are those of the magnetic state, whose order, uneven filling of the orbitals or slight distortion can give a site a gradient or an asymmetry that the structure's symmetry forbids. Where it makes a site's atoms differ, the largest is given. An NQR line leaves out the hyperfine field of that order, which would split it.", "The remaining notes are on the crystal's structure and ground state.", "r²SCAN can give a metal moments that are too large, or that the real one lacks, and can choose the wrong order."], "caution": "Some of these results are doubtful; see the notes after them.", "structure": {"cell": {"a": 2.89, "b": 10.94, "c": 2.864}, "sites": [["Fe", "4i", 0, 0.1472, 0], ["Al", "2c", 0.5, 0, 0.5], ["B", "4j", 0, 0.2943, 0.5]], "relaxed_in": "r²SCAN", "starting_structure": "a measured one from the Crystallography Open Database"}, "values": {"sites": {"Fe": {"Vzz_1e21_V_per_m2": -0.89, "asymmetry": 0.12}, "Al": {"Vzz_1e21_V_per_m2": -1.11, "asymmetry": 0.59, "Vzz_axis": "along b (towards a neighbouring B)", "isotope": "27Al", "quadrupole_coupling_size_MHz": 3.92, "highest_NQR_line_MHz": 1.11}, "B": {"Vzz_1e21_V_per_m2": -0.46, "asymmetry": 0.55, "isotope": "11B", "quadrupole_coupling_size_MHz": 0.453, "highest_NQR_line_MHz": 0.237}}}, "ground_state": {"method": "r²SCAN", "program": "dft", "energy_above_hull_meV_per_atom": 0, "magnetic_order": "ferromagnetic"}, "notes_on_the_results": {"notes": ["By Löwdin's projections, Al's p orbital along the axis of Vzz holds 0.71 electrons, and the two across it 0.79 each on average. These counts move charge from anions to cations, so they compare only between sites with like neighbours, and to about 0.03 electron. So small an imbalance says little about the gradient.", "At Fe and B, a coarser mesh of k-points may change the gradient by up to a quarter, or by 0.04 × 10²¹ V/m² where it is small."]}, "run_times": {"this_property": ["r²SCAN single point with electric field gradients, 2 runs (5 atoms, spin-polarised): 14 s (3,960 k-points) and 29 s (8,400 k-points) on 16 vCPUs (AMD EPYC).", "r²SCAN single point (5 atoms, 2,304 k-points, spin-polarised): 32 s on 4 vCPUs (AMD EPYC).", "Together these used 14 vCPU-minutes."]}}